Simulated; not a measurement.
{"material": "amorphous SiO₂/largely crystalline HfO₂ with an oxide layer of C, at 10.9×10¹⁴ cations/cm²", "family": "thinner and thicker dipole layers between amorphous silica and largely crystalline hafnia", "design": {"dopant": "C", "codopant": null, "share": 50, "cations": 12}, "added_cations_1e14_per_cm2": {"C": 10.88}, "method": "Learned potentials made this structure. NEP89 quenched the two films, and PET-MAD relaxed them, and then, with every mass set to 25 u, melted the middle of the stack at 5000 K, held it at 3200 K for 4.5 ps, cooled it to 1400 K in 9 ps and then to 100 K, and relaxed it. r²SCAN at 500 eV (PAW, Γ point, dipole correction) then relaxed it for up to 12 steps, towards 0.12 eV/Å. Atoms tagged 0 stayed where the potentials put them, and those tagged 2 moved as one body. The undoped stacks' and crystalline oxides' values were calculated beforehand in the DFT code, with the same PAW files. A threshold shift is the vacuum step of a blank, which is the same stack with a layer of HfO₂, less this stack's. In trials with C alone, at eight cations a cell, no chain of bonds joined the silica to the hafnia in 12 of 16 cells. The shift of such a cell is that of two separate faces with the oxide between them, and not of a bonded gate stack. About half of the carbon was free CO₂. The blank's layer has as many cations as this one. What HSE06 adds to the blank is taken from a blank with eight. No cell was tested for whether bonds still join the silica to the hafnia.", "check_against_measurements": "At this dose the method failed its check. With La, Al and Y, mean shifts from the blank were 0.37 V off, where predicting no shift gives 0.29, though the three came out in the measured order. From the stack with no layer, which wasn't the check's zero, they were 0.20 V off. The measured values were interpolated or scaled from other doses, and the other elements and quantities are unchecked at this one. No measured shift was compared for C.", "limits": "There is no silicon channel, gate metal or fixed charge, and the layer was put at the interface by hand. The potentials have no explicit long-range electrostatics. PET-MAD's energies favour large dipoles more than r²SCAN's do, so it probably exaggerates differences between layers. The slab's free faces can set its gap. The melt's height is fixed by an assumed volume for each oxide, which the added thickness mostly repeats.", "note": "This is one small glass. Its step scatters from glass to glass by 0.6 to 1.2 V, depending on the layer, so only the mean of many is a prediction. A state's shares are as the DFT code divides it among the atoms, and another division would give other shares.", "zero_of_the_shifts": "The blank only adds HfO₂ to HfO₂, which should shift nothing, yet its vacuum step lies 0.41 ± 0.05 V from that of the stack with no layer, for an unknown cause. So the zero of these shifts is unsure by about that much, and those from the blank were mostly more negative than the measured ones.", "r2SCAN": {"vacuum_step_hafnia_less_silica_eV": -1.683, "slab_gap_eV": 3.054, "highest_filled_state_shares": {"O": 0.94, "Si": 0.0, "Hf": 0.03, "C": 0.03}, "lowest_empty_state_shares": {"O": 0.43, "Si": 0.0, "Hf": 0.57, "C": 0.0}, "threshold_shift_V": -0.127, "largest_force_left_eV_per_angstrom": 1.172, "dopants": {"C": {"effective_coordination_number": 2.17, "oxygen_bond_angstrom": 1.19, "share_of_its_oxygens_on_Si": 0.0, "share_of_its_oxygens_on_Hf": 0.3}}, "Si_O_Si_bridges": 48, "oxygens_on_one_Si": 0, "O_O_bonds": 0}, "structure_from_the_learned_potentials": {"cell_angstrom": [10.5, 10.5, 32.0], "elements": "O Si Si Si O O O Si O O O Si Si O Si O Si Si Si O Si O O Si O O O Si Si O O O O O Si O O Si O O Si O O O O Si O O Si O O O O Si O Si O O O Si Si O O Si O O O O O O O O Hf O O Hf O O O O Hf O O Hf Hf O Hf O O O Hf O Hf O O O O O Hf O Hf O O O Hf O O Hf O O Hf Hf O O Hf O O O O Hf Hf O O O O Hf O Hf O O Hf O O O Hf O O O Hf O Hf O O Hf O O C O C O C C O O O C O C O C O C O C O O O C O O O O O O C O O C O O", "tags": "111000111110010001101110010110011100010110000011001010110000011100100001212122111212211222111112212121112212111121222211221111222212112222221121111111111111111111111111111111111111", "positions_angstrom": [[3.877, 3.063, 12.185], [4.372, 4.321, 11.248], [6.589, 7.09, 9.056], [1.159, 3.825, 5.868], [6.919, 7.622, 5.884], [6.469, 1.469, 6.105], [10.486, 4.155, 9.834], [9.374, 3.683, 10.901], [10.05, 10.477, 12.424], [7.719, 0.726, 11.135], [3.579, 8.604, 11.046], [8.874, 3.632, 6.194], [10.361, 4.846, 8.369], [4.205, 0.277, 12.785], [3.841, 4.795, 5.672], [1.033, 4.197, 7.455], [7.846, 0.888, 6.783], [6.899, 0.648, 9.729], [4.537, 0.278, 9.58], [4.77, 3.497, 5.273], [7.346, 4.684, 10.605], [9.915, 0.936, 9.903], [2.051, 9.324, 13.069], [8.081, 8.376, 6.768], [1.217, 0.791, 8.105], [8.623, 4.949, 11.629], [1.856, 8.238, 7.286], [3.628, 9.242, 12.592], [0.528, 10.449, 9.299], [8.982, 2.022, 6.487], [10.392, 9.069, 8.738], [5.978, 4.421, 11.375], [5.872, 9.855, 9.934], [7.448, 5.783, 9.445], [2.26, 1.358, 7.002], [3.602, 4.779, 7.271], [3.718, 9.927, 8.496], [9.288, 0.997, 11.397], [2.317, 4.683, 5.08], [8.008, 3.292, 10.026], [3.391, 1.515, 12.028], [7.567, 8.204, 8.327], [1.594, 2.268, 5.854], [10.159, 4.002, 5.242], [4.715, 6.122, 5.35], [6.066, 3.047, 6.156], [3.875, 5.83, 11.631], [5.579, 1.591, 9.468], [0.318, 7.854, 7.761], [0.245, 6.421, 8.535], [1.345, 9.983, 10.622], [8.157, 9.908, 6.227], [1.836, 1.354, 12.478], [4.162, 3.597, 8.214], [9.683, 2.487, 11.916], [4.526, 7.327, 11.486], [7.372, 3.883, 5.632], [3.384, 2.216, 7.815], [7.768, 0.681, 8.368], [3.17, 9.232, 7.119], [5.41, 7.195, 6.36], [3.931, 4.022, 9.734], [5.77, 7.287, 10.457], [1.161, 10.381, 12.192], [5.585, 6.609, 7.875], [2.811, 0.039, 6.226], [3.435, 1.011, 10.499], [9.612, 7.793, 6.64], [8.996, 4.578, 7.516], [4.389, 8.449, 6.428], [5.712, 3.369, 7.728], [4.632, 8.004, 13.037], [4.257, 0.013, 26.492], [8.063, 6.902, 13.97], [5.729, 0.014, 25.107], [2.627, 3.66, 22.721], [2.964, 8.77, 26.864], [8.249, 7.012, 24.912], [1.118, 8.975, 17.029], [9.542, 8.171, 22.444], [7.578, 2.597, 19.394], [8.253, 3.513, 24.914], [9.722, 5.608, 16.292], [4.257, 3.513, 26.494], [6.841, 5.266, 25.398], [4.189, 8.443, 16.141], [4.24, 1.731, 19.928], [5.724, 7.014, 25.104], [0.158, 1.763, 26.915], [0.158, 8.764, 26.917], [5.909, 3.691, 22.552], [2.458, 0.876, 20.596], [0.457, 1.478, 20.418], [3.024, 7.03, 21.468], [6.918, 3.72, 20.945], [3.004, 0.014, 24.906], [5.405, 8.762, 26.92], [1.516, 8.736, 23.344], [9.509, 3.513, 26.495], [1.226, 3.369, 21.279], [1.591, 5.268, 25.393], [2.186, 1.74, 23.293], [2.45, 2.817, 15.602], [4.241, 9.256, 22.763], [1.594, 1.765, 25.391], [0.473, 7.017, 25.102], [6.984, 5.208, 23.376], [6.844, 1.763, 25.4], [8.948, 2.637, 17.662], [9.981, 0.212, 19.261], [6.031, 10.44, 22.539], [0.797, 7.026, 22.152], [5.729, 3.514, 25.107], [9.065, 4.421, 18.911], [1.593, 8.766, 25.39], [0.478, 0.015, 25.101], [0.156, 5.265, 26.917], [5.402, 5.265, 26.92], [2.882, 6.53, 16.144], [2.414, 10.324, 22.498], [9.507, 7.014, 26.494], [8.255, 0.007, 24.914], [4.176, 2.983, 21.516], [0.794, 6.114, 20.429], [6.204, 1.802, 23.296], [9.238, 10.033, 23.009], [3.002, 3.516, 24.91], [9.512, 0.011, 26.493], [8.215, 5.266, 26.868], [8.218, 1.766, 26.869], [4.428, 7.07, 22.891], [2.962, 5.27, 26.864], [1.562, 5.376, 23.224], [0.3, 0.369, 22.098], [6.842, 8.764, 25.397], [2.997, 7.023, 24.908], [0.476, 3.516, 25.102], [2.965, 1.767, 26.863], [4.254, 7.016, 26.492], [5.406, 1.763, 26.92], [7.86, 6.905, 22.723], [4.301, 5.023, 22.981], [8.215, 8.763, 26.87], [10.17, 4.538, 20.706], [5.752, 0.753, 16.273], [3.189, 3.583, 18.741], [8.665, 7.777, 14.434], [3.512, 8.157, 19.546], [8.58, 5.537, 16.468], [5.703, 2.501, 18.832], [0.799, 9.959, 16.511], [4.936, 0.648, 17.069], [0.414, 3.191, 18.642], [5.277, 0.406, 20.818], [8.854, 7.879, 11.128], [8.724, 10.21, 19.294], [4.569, 5.356, 18.169], [3.536, 7.483, 16.151], [7.782, 0.621, 19.154], [9.829, 7.371, 11.498], [7.125, 8.823, 23.369], [5.965, 4.001, 14.569], [6.053, 7.073, 21.862], [3.89, 4.477, 18.443], [6.916, 3.369, 14.368], [1.768, 8.726, 20.888], [0.318, 6.909, 11.882], [9.711, 3.399, 18.307], [8.507, 9.032, 19.441], [7.436, 5.469, 16.646], [0.374, 3.292, 14.687], [0.507, 0.452, 15.987], [5.006, 4.626, 14.762], [9.274, 8.645, 14.9], [2.813, 8.032, 20.501], [9.403, 5.692, 22.124], [4.08, 0.542, 17.867], [1.407, 3.051, 15.145], [7.918, 0.243, 21.894], [9.297, 2.558, 20.709]]}, "structure_after_r2SCAN": {"cell_angstrom": [10.5, 10.5, 32.0], "elements": "O Si Si Si O O O Si O O O Si Si O Si O Si Si Si O Si O O Si O O O Si Si O O O O O Si O O Si O O Si O O O O Si O O Si O O O O Si O Si O O O Si Si O O Si O O O O O O O O Hf O O Hf O O O O Hf O O Hf Hf O Hf O O O Hf O Hf O O O O O Hf O Hf O O O Hf O O Hf O O Hf Hf O O Hf O O O O Hf Hf O O O O Hf O Hf O O Hf O O O Hf O O O Hf O Hf O O Hf O O C O C O C C O O O C O C O C O C O C O O O C O O O O O O C O O C O O", "tags": "111000111110010001101110010110011100010110000011001010110000011100100001212122111212211222111112212121112212111121222211221111222212112222221121111111111111111111111111111111111111", "positions_angstrom": [[3.899, 3.051, 12.182], [4.383, 4.317, 11.254], [6.588, 7.092, 9.054], [1.159, 3.825, 5.868], [6.919, 7.622, 5.884], [6.469, 1.469, 6.105], [10.493, 4.161, 9.839], [9.379, 3.691, 10.903], [10.058, 10.474, 12.417], [7.726, 0.734, 11.132], [3.553, 8.572, 11.029], [8.874, 3.632, 6.194], [10.361, 4.846, 8.369], [4.21, 0.254, 12.75], [3.841, 4.795, 5.672], [1.033, 4.197, 7.455], [7.846, 0.888, 6.783], [6.902, 0.646, 9.728], [4.545, 0.288, 9.565], [4.77, 3.497, 5.273], [7.356, 4.696, 10.606], [9.922, 0.934, 9.907], [2.055, 9.318, 13.055], [8.081, 8.376, 6.768], [1.217, 0.791, 8.105], [8.632, 4.959, 11.635], [1.856, 8.238, 7.286], [3.625, 9.224, 12.567], [0.534, 10.448, 9.296], [8.982, 2.022, 6.487], [10.392, 9.069, 8.738], [5.99, 4.43, 11.376], [5.868, 9.857, 9.938], [7.459, 5.796, 9.45], [2.26, 1.358, 7.002], [3.602, 4.779, 7.271], [3.718, 9.927, 8.496], [9.295, 1.001, 11.397], [2.317, 4.683, 5.08], [8.014, 3.304, 10.028], [3.402, 1.509, 12.017], [7.567, 8.204, 8.327], [1.594, 2.268, 5.854], [10.159, 4.002, 5.242], [4.715, 6.122, 5.35], [6.066, 3.047, 6.156], [3.864, 5.821, 11.62], [5.589, 1.597, 9.463], [0.318, 7.854, 7.761], [0.245, 6.421, 8.535], [1.355, 9.991, 10.615], [8.157, 9.908, 6.227], [1.847, 1.353, 12.464], [4.162, 3.597, 8.214], [9.688, 2.492, 11.917], [4.517, 7.314, 11.476], [7.372, 3.883, 5.632], [3.384, 2.216, 7.815], [7.768, 0.681, 8.368], [3.17, 9.232, 7.119], [5.41, 7.195, 6.36], [3.95, 4.011, 9.738], [5.76, 7.282, 10.45], [1.17, 10.383, 12.184], [5.585, 6.609, 7.875], [2.811, 0.039, 6.226], [3.444, 1.015, 10.486], [9.612, 7.793, 6.64], [8.996, 4.578, 7.516], [4.389, 8.449, 6.428], [5.712, 3.369, 7.728], [4.639, 8.002, 13.014], [4.902, -0.652, 26.199], [7.491, 7.399, 14.199], [6.375, -0.651, 24.814], [3.228, 3.015, 22.392], [3.61, 8.106, 26.572], [8.895, 6.348, 24.62], [0.74, 8.662, 16.163], [10.19, 7.499, 22.161], [8.165, 2.045, 18.989], [8.898, 2.848, 24.621], [9.496, 6.269, 16.258], [4.903, 2.849, 26.202], [7.487, 4.602, 25.106], [3.693, 8.193, 15.911], [4.873, 1.086, 19.648], [6.37, 6.35, 24.812], [0.804, 1.098, 26.622], [0.803, 8.1, 26.625], [6.529, 2.998, 22.287], [3.111, 0.232, 20.389], [1.099, 0.814, 20.278], [3.698, 6.423, 21.165], [7.497, 2.912, 20.679], [3.649, -0.65, 24.614], [6.05, 8.098, 26.628], [2.174, 8.066, 23.062], [10.154, 2.848, 26.203], [1.883, 2.762, 20.858], [2.236, 4.603, 25.1], [2.758, 1.108, 22.996], [2.95, 2.772, 15.539], [4.908, 8.629, 22.46], [2.24, 1.101, 25.099], [1.119, 6.352, 24.81], [7.627, 4.531, 23.078], [7.49, 1.099, 25.108], [9.38, 2.461, 17.204], [10.788, -0.281, 18.854], [6.709, 9.777, 22.182], [1.446, 6.383, 21.845], [6.374, 2.85, 24.815], [9.212, 4.057, 18.718], [2.239, 8.101, 25.098], [1.124, -0.649, 24.809], [0.801, 4.6, 26.625], [6.048, 4.6, 26.628], [2.773, 6.084, 15.983], [3.082, 9.662, 22.246], [10.152, 6.35, 26.202], [8.901, -0.657, 24.622], [4.8, 2.308, 21.258], [1.521, 5.553, 20.096], [6.854, 1.105, 23.007], [9.834, 9.338, 22.741], [3.647, 2.851, 24.618], [10.157, -0.653, 26.201], [8.861, 4.602, 26.576], [8.864, 1.101, 26.577], [5.067, 6.404, 22.607], [3.607, 4.605, 26.571], [2.187, 4.724, 22.918], [0.906, -0.311, 21.864], [7.488, 8.1, 25.105], [3.643, 6.359, 24.616], [1.122, 2.852, 24.81], [3.611, 1.102, 26.571], [4.9, 6.351, 26.2], [6.051, 1.099, 26.628], [8.519, 6.212, 22.413], [4.921, 4.372, 22.675], [8.861, 8.099, 26.578], [10.843, 3.991, 20.18], [5.282, 0.184, 15.605], [3.603, 2.877, 18.572], [7.936, 8.395, 14.616], [4.172, 7.599, 19.268], [8.427, 5.928, 16.587], [6.258, 1.85, 18.467], [0.781, 9.748, 15.795], [4.736, 0.168, 16.615], [0.763, 3.497, 17.995], [5.966, -0.232, 20.471], [8.588, 7.964, 11.258], [9.529, 9.697, 18.797], [4.697, 4.756, 17.755], [3.235, 7.135, 15.954], [8.585, 0.106, 18.677], [9.645, 7.557, 11.522], [7.812, 8.176, 23.066], [6.202, 4.291, 14.468], [6.702, 6.43, 21.596], [4.146, 3.833, 18.142], [7.106, 3.559, 14.546], [2.423, 8.115, 20.622], [0.212, 7.192, 11.792], [10.005, 3.35, 17.853], [9.332, 8.509, 18.859], [7.351, 5.588, 16.898], [0.925, 3.754, 14.948], [0.838, 0.34, 15.419], [5.287, 5.013, 14.386], [8.381, 9.39, 15.034], [3.476, 7.439, 20.222], [10.035, 5.056, 21.688], [4.151, 0.137, 17.637], [1.93, 3.264, 15.252], [8.601, -0.412, 21.55], [10.01, 2.023, 20.182]]}, "run_times": ["melt and quench of 2 cells with the learned potential PET-MAD, 64 runs (180 atoms): 2,877 to 6,051 s each on 4 vCPUs (AMD EPYC, Intel Xeon).", "r²SCAN relaxation, 117 runs (180 atoms): 285 to 1,718 s each on 16 vCPUs (AMD EPYC, Intel Xeon).", "HSE06 single point, 3 runs (180 atoms): 545 to 676 s each on 16 vCPUs (AMD EPYC).", "r²SCAN relaxation, 4 runs (180 atoms): 902 to 1,943 s each on 16 vCPUs (AMD EPYC, Intel Xeon)."]}